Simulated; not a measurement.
{"formula": "V2MnNiIr2Al2", "space_group": "P-4m2", "property": "Mössbauer parameters", "of": {"nucleus": "193Ir"}, "method": {"name": "r²SCAN", "program": "dft", "known_error": "These runs use the DFT code's usual PAW data, as the ground state did."}, "notes": ["The hyperfine field rests on the calculated magnetic order, leaves out its orbital and dipolar parts, which can be as large, and isn't given as a value. It has hardly been tested at this nucleus, and may be several times off.", "Spin–orbit coupling is left out, which can move the gradients at and beside Ir. In our tests it moved some heavy elements' by next to nothing, and Bi's in Bi₂Se₃ by over half.", "The gradients are those of the magnetic state, whose order, uneven filling of the orbitals or slight distortion can give a site a gradient or an asymmetry that the structure's symmetry forbids.", "The remaining notes are on the crystal's structure and ground state.", "r²SCAN can give a metal moments that are too large, or that the real one lacks, and can choose the wrong order."], "structure": {"cell": {"a": 4.115, "c": 6.258}, "sites": [["V", "2g", 0, 0.5, 0.2404], ["Mn", "1a", 0, 0, 0], ["Ni", "1c", 0.5, 0.5, 0.5], ["Ir", "1b", 0.5, 0.5, 0], ["Ir", "1d", 0, 0, 0.5], ["Al", "2g", 0, 0.5, 0.7384]], "relaxed_in": "r²SCAN", "starting_structure": "a calculated one from the Open Quantum Materials Database"}, "values": {"sites": {"Ir1": {"isomer_shift_mm_per_s": 1.4, "quadrupole_splitting_mm_per_s": 0.61, "Vzz_1e21_V_per_m2": 3.97, "asymmetry": 0, "Vzz_axis": "along c", "contact_hyperfine_field_T": null}, "Ir2": {"isomer_shift_mm_per_s": 0.98, "quadrupole_splitting_mm_per_s": -0.22, "Vzz_1e21_V_per_m2": -1.45, "asymmetry": 0, "Vzz_axis": "along c", "contact_hyperfine_field_T": null}}, "mean_isomer_shift_mm_per_s": 1.19}, "ground_state": {"method": "r²SCAN", "program": "dft", "energy_above_hull_meV_per_atom": 91, "magnetic_order": "ferrimagnetic"}, "notes_on_the_results": {"notes": ["The parameters are for atoms at rest. Velocities are for the γ ray of 73 keV. The splitting has the sign of eQVzz, for the ground level's tabulated quadrupole moment Q of +751 mb (Stone, IAEA, INDC(NDS)-0833, 2021). A site's number counts its element's sites in the structure's order.", "At Ir1 the calculation gives a contact hyperfine field of size 45.2 T.", "At Ir2 the calculation gives a contact hyperfine field of size 25.0 T.", "By Löwdin's projections in the DFT code, Ir1's d orbitals hold 8.03 electrons, and dxy + dx²−y² − (dxz + dyz)/2 − dz² is −0.05, with z along the axis of Vzz; Ir2's d orbitals hold 8.13 electrons, and dxy + dx²−y² − (dxz + dyz)/2 − dz² is −0.01, with z along the axis of Vzz. These counts move charge from anions to cations, so they compare only between sites with like neighbours, and to about 0.03 electron. A positive imbalance makes Vzz more positive, but uneven p orbitals, which aren't counted, often outweigh it.", "The isomer shift is against Ir metal, from the density at the nucleus by a straight line that is fitted to the measured shifts of 7 sites. So few sites make the known error itself unsure, and five of them are complex ions, which we calculated in salts of our own choice."]}, "run_times": {"this_property": ["r²SCAN single point with electric field gradients (8 atoms, 3,528 k-points, spin-polarised): 3.7 min on 4 vCPUs (Intel Xeon).", "r²SCAN single point with electric field gradients on a coarser k-mesh as a check (8 atoms, 1,694 k-points, spin-polarised): 75 s on 4 vCPUs (Intel Xeon).", "r²SCAN single point (8 atoms, 810 k-points, spin-polarised): 2.4 min on 4 vCPUs (AMD EPYC).", "Together these used 29 vCPU-minutes."]}}